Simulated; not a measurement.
{"reaction": "Si2Cl6 → SiCl3 + SiCl3", "what": "Loss of SiCl3 from hexachlorodisilane (HCDS) as a radical, in the gas", "ligands": {"SiCl3": "trichlorosilyl"}, "about": "Each species is calculated as one uncharged molecule in vacuum, in its lowest form found, whatever its form in a real solid, liquid or vapour. Molecules are chosen to fill series, and some have never been made.", "series": ["Loss of SiCl3 from M(SiCl3)Cl3 as a radical, in the gas", "Loss of X from SiCl3X as a radical, in the gas", "Loss of SiCl3 from Si(SiCl3)Z3 as a radical, in the gas"], "method": {"program": "The DFT code, in Gaussian basis sets, with all electrons and scalar relativity (X2C).", "structures": "Shapes, conformers and spins were searched with the learned potential OrbMol-v2. The lowest few of each spin were then relaxed in PBE0-D3(BJ), which also gave the harmonic vibrations. That used x2c-TZVPPall on C and H, and the energies' basis on other atoms.", "energies": "Single points on those structures, each with a search for lower electronic states, in x2c-TZVPPall (quadruple zeta from K on) with added diffuse functions, and with no counterpoise correction. Open shells are unrestricted, and so is a singlet where that lowers it. Each species has the spin that is lowest in ωB97M-V, which is the main method. ωB97M(2) is a double hybrid.", "CCSD(T)": "On restricted Hartree–Fock orbitals, in x2c-TZVPPall, plus MP2's change on going to x2c-QZVPPall with added diffuse functions. Hf to Hg instead have cc-pwCVTZ-PP and cc-pwCVQZ-PP, with core potentials. The valence is correlated, with any shells just under it, and the rest is frozen. It isn't extrapolated to a complete basis.", "thermal_terms": "An ideal gas at 1 bar, of rigid rotors with PBE0-D3(BJ)'s unscaled harmonic vibrations. The entropy of modes under about 100 cm⁻¹ is damped by Grimme's formula. Only one conformer counts, so entropies and free energies of floppy molecules are rough. All the methods share these terms, and the spin–orbit shift.", "charges_and_bond_orders": "Intrinsic charges and spin populations come from the DFT code's own form of intrinsic atomic orbitals, and bond orders are Wiberg–Mayer indices in similar orbitals.", "spin_orbit_coupling": "Only degenerate radicals' first-order lowering is counted, from their PBE0 orbitals, or for a free atom from the DFT code's built-in PBE atom."}, "check_against_measurements": "On 36 measured main-group bond enthalpies (nearly all to H, halogens or alkyls, and none of them to Ga or In), ωB97M-V is off by a mean of 10 kJ/mol (3.1%), and passes the marks that were set beforehand. Its changes between like molecules are 18% off, and 40 of the 40 clear ones have the right sign. The other methods' mean errors are PBE0-D3(BJ) 4.7% on 39, r²SCAN-D4 5.4% on 39, ωB97M(2) 3.3%, CCSD(T) 3.3% on 38. Cases that the two ωB97M functionals were probably fitted to don't count for those.", "check_of_the_search": "Of 139 random reactions that were searched again, with 2.5 times the effort and other random starts, 0 of 263 species and 2 of 32 saddles came out over 4 kJ/mol lower. The largest fall in a barrier was 41 kJ/mol (13%). The reaction enthalpies moved by a mean of 0.1 kJ/mol (0.04%). That leaves out 1 whose repeat hadn't ended.", "products_less_reactants": {"enthalpy_at_298_K_kJ_per_mol": {"ωB97M-V": 325.2, "PBE0-D3(BJ)": 307.9, "r²SCAN-D4": 290.7, "ωB97M(2)": 325.5, "CCSD(T)": 323.8}, "agreement": "The 5 values agree on its sign. They span 35 kJ/mol, or 11% of ωB97M-V's.", "its_parts_kJ_per_mol": {"ωB97M-V electronic energy": 331.9, "spin–orbit shift": 0.0, "PBE0-D3(BJ) zero-point energy": -5.7, "heating to 298 K": -1.0}, "PBE0-D3(BJ)_entropy_at_298_K_J_per_mol_K": 194, "ωB97M-V_Gibbs_energy_at_1_bar_kJ_per_mol": {"298 K": 267, "500 K": 225, "700 K": 183}, "D3(BJ)_dispersion's_part_of_PBE0's_value_kJ_per_mol": 18.7}, "the_broken_bond_in_PBE0-D3(BJ)": {"ligand": "SiCl3", "distances_Å": {"Si–Si": 2.329}, "bond_order": 0.79, "relaxed_force_constant_N_per_m": 182, "ligand's_intrinsic_charge_e": 0.0, "ligand's_Bader_charge_e": 0.0, "electronic_energy_to_part_the_unrelaxed_fragments_kJ_per_mol": 314, "their_relaxation_afterwards_kJ_per_mol": {"the rest": 0, "the ligand": 0}}, "ceilings_on_the_rate": {"method": "A rough ceiling, as no path was searched: the equilibrium constant, times the rate at which the two products would rejoin if every collision of hard spheres 5 Å across did so, and at most kT/h. A barrier to rejoining, a change of spin or the need to line up makes the real rate lower, perhaps by powers of ten. It's the forward rate alone, in the high-pressure limit, so a small molecule at a reactor's pressure can be far slower, and a surface far faster. The rates aren't checked against measurements, and an error of 10 kJ/mol changes one 8-fold at 300 °C. The methods share their entropies, whose error can be tenfold too, and isn't in the spread.", "200 °C": {"log10_of_the_rate_per_s": {"ωB97M-V": -16.1, "PBE0-D3(BJ)": -14.2, "r²SCAN-D4": -12.3, "ωB97M(2)": -16.1, "CCSD(T)": -16.0}, "spread_across_methods_in_powers_of_ten": 3.8, "in_ωB97M-V": {"set_by": "the products' parting", "ΔH_kJ_per_mol": 323, "log10_of_the_prefactor_of_exp(−ΔH/RT)_per_s": 19.5}}, "300 °C": {"log10_of_the_rate_per_s": {"ωB97M-V": -9.8, "PBE0-D3(BJ)": -8.2, "r²SCAN-D4": -6.7, "ωB97M(2)": -9.8, "CCSD(T)": -9.7}, "spread_across_methods_in_powers_of_ten": 3.2, "in_ωB97M-V": {"set_by": "the products' parting", "ΔH_kJ_per_mol": 321, "log10_of_the_prefactor_of_exp(−ΔH/RT)_per_s": 19.5}}, "400 °C": {"log10_of_the_rate_per_s": {"ωB97M-V": -5.4, "PBE0-D3(BJ)": -4.0, "r²SCAN-D4": -2.7, "ωB97M(2)": -5.4, "CCSD(T)": -5.3}, "spread_across_methods_in_powers_of_ten": 2.7, "in_ωB97M-V": {"set_by": "the products' parting", "ΔH_kJ_per_mol": 320, "log10_of_the_prefactor_of_exp(−ΔH/RT)_per_s": 19.4}}}, "species": [{"species": "Si2Cl6", "name": "hexachlorodisilane (HCDS)", "formula": "Cl6Si2", "spin": "singlet", "starts_relaxed": {"by the learned potential": 16, "by DFT, until clearly higher": 3}, "in_PBE0-D3(BJ)": {"bonds_to_the_centre": [{"ligand": "SiCl3", "count": 1, "distances_Å": {"Si–Si": 2.329}, "bond_order": 0.79, "relaxed_force_constant_N_per_m": 182, "ligand's_intrinsic_charge_e": 0.0}, {"ligand": "Cl", "count": 3, "distances_Å": {"Si–Cl": 2.032}, "bond_order": 0.9, "relaxed_force_constant_N_per_m": 293, "ligand's_intrinsic_charge_e": -0.28}], "angles_degrees": {"Cl–Si–Cl": [110], "Cl–Si–Si": [109]}, "centre's_charge_e": {"intrinsic": 0.85, "Bader": 2.22}, "dipole_moment_D": 0.01, "highest_filled_level_eV": -8.73, "orbital_gap_eV": 7.58, "zero_point_energy_kJ_per_mol": 32.0, "entropy_at_298_K_J_per_mol_K": 446, "strongest_harmonic_infrared_bands_[cm⁻¹,km/mol]": [[171, 6], [239, 42], [462, 140], [611, 524]], "atoms_Å": "Si 0.000 0.000 0.000; Cl -0.511 -1.339 -3.262; Si -0.413 -1.884 -1.306; Cl 1.088 -3.229 -1.048; Cl -2.180 -2.715 -0.741; Cl -1.508 1.338 -0.259; Cl 0.100 -0.547 1.955; Cl 1.762 0.840 -0.565"}}, {"species": "SiCl3", "name": "silicon trichloride", "formula": "Cl3Si", "spin": "doublet", "⟨S²⟩_in_ωB97M-V": 0.752, "starts_relaxed": {"by the learned potential": 16, "by DFT, until clearly higher": 3}, "in_PBE0-D3(BJ)": {"bonds_to_the_centre": [{"ligand": "Cl", "count": 3, "distances_Å": {"Si–Cl": 2.043}, "bond_order": 0.97, "relaxed_force_constant_N_per_m": 277, "ligand's_intrinsic_charge_e": -0.28}], "angles_degrees": {"Cl–Si–Cl": [109]}, "centre's_charge_e": {"intrinsic": 0.83, "Bader": 2.2}, "centre's_intrinsic_spin_population": 0.73, "dipole_moment_D": 0.56, "highest_filled_level_eV": -7.11, "orbital_gap_eV": 3.62, "zero_point_energy_kJ_per_mol": 13.2, "entropy_at_298_K_J_per_mol_K": 320, "strongest_harmonic_infrared_bands_[cm⁻¹,km/mol]": [[162, 2], [237, 5], [470, 19], [586, 336]], "atoms_Å": "Si 0.000 0.000 0.000; Cl 1.492 -1.090 -0.872; Cl 0.584 1.951 0.158; Cl -0.384 -0.747 1.862"}}, {"species": "SiCl3", "name": "trichlorosilyl radical", "formula": "Cl3Si", "smiles": "Cl[Si](Cl)Cl", "spin": "doublet", "⟨S²⟩_in_ωB97M-V": 0.752}], "run_times": ["search over shapes, conformers and spins, with the learned potential OrbMol-v2, 3 runs (4 to 8 atoms): 11 to 18 s each on 4 vCPUs (AMD EPYC).", "PBE0-D3(BJ) relaxations and vibrations, in the DFT code (8 atoms): 213 s on 8 vCPUs (AMD EPYC).", "single points in four functionals, with PBE0's charges and bond orders, in the DFT code (8 atoms): 32 s on 8 vCPUs (AMD EPYC).", "PBE0-D3(BJ) relaxations and vibrations, in the DFT code, 2 runs (4 atoms): 69 to 72 s each on 4 vCPUs (AMD EPYC).", "single points in four functionals, with PBE0's charges and bond orders, in the DFT code, 2 runs (4 atoms): 15 to 17 s each on 4 vCPUs (AMD EPYC).", "CCSD(T) in a triple-zeta basis, and MP2 in a quadruple-zeta one, in the DFT code (8 atoms): 58 s on 16 vCPUs (AMD EPYC).", "CCSD(T) in a triple-zeta basis, and MP2 in a quadruple-zeta one, in the DFT code, 2 runs (4 atoms): 16 to 19 s each on 8 vCPUs (AMD EPYC).", "PBE0-D3(BJ) single points of the two unrelaxed fragments, in the DFT code (4 atoms): 4 s on 4 vCPUs (AMD EPYC)."]}